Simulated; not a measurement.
{"formula": "Zr3Ru2Ag", "space_group": "P4/mmm", "property": "orbital make-up of the electronic states", "method": {"name": "r²SCAN, with Löwdin's projections of the states", "program": "our DFT code", "known_error": "In our tests on 61 crystals, our DFT code and VASP agreed within 0.05 eV on a centre and 1 point on a share nine times in ten, but another choice of orbitals often changes a share by 10 to 60% of itself, and typically moves a centre by 0.1 eV, or by 0.3 for an early metal's d and 0.7 for a metal's p."}, "notes": ["Our DFT code projects the states on free atoms' orbitals, made orthogonal by Löwdin's method, and our own script averages over energy, so counts and shares are approximate.", "A shell's centre is the mean energy of the middle 80% of its filled states, over all its element's atoms, and its marks are the means around their 10% and 90% points. Its count includes its share of the bonds, so a formally empty shell has one too.", "Energies are from the Fermi level, and states are counted down to −12 eV, or −17 for Zr 4d. A shell may have gaps between its marks, so its centre is a mean and needn't be a level. Weight in a distant band can pull a mark far out, and the centre too.", "Densities of states are of both spins, and are converged to about 5%, except beside narrow peaks and in dips. Those at the Fermi level are averaged over about 0.1 eV, so beside a steep edge they take in its tail.", "The rest of the states lies in shells that aren't named, such as most elements' outer s, or in no orbital, as between the atoms. Most metals' empty p shells aren't projected on, so their neighbours' counts and shares take in part of that weight."], "structure": {"cell": {"a": 3.247, "c": 10.405}, "sites": [["Zr", "1a", 0, 0, 0], ["Zr", "2g", 0, 0, 0.3144], ["Ru", "2h", 0.5, 0.5, 0.1591], ["Ag", "1d", 0.5, 0.5, 0.5]], "relaxed_in": "r²SCAN", "starting_structure": "a calculated one from the Alexandria database"}, "values": {"filled_shells": {"Zr 4d": {"electrons_per_atom": 3.0, "centre_eV": -2.56, "lower_mark_eV": -4.7, "upper_mark_eV": -0.4}, "Ru 4d": {"electrons_per_atom": 7.4, "centre_eV": -2.8, "lower_mark_eV": -4.1, "upper_mark_eV": -1.5}, "Ag 4d": {"electrons_per_atom": 9.7, "centre_eV": -5.44, "lower_mark_eV": -5.9, "upper_mark_eV": -4.3}}, "states_at_the_fermi_level_per_eV_per_atom": 0.57, "mean_states_per_eV_per_atom_in_ranges_from_the_fermi_level": {"−1.5 to 0 eV": 0.52, "−0.3 to 0 eV": 0.64, "0 to 0.3 eV": 0.67, "0 to 1.5 eV": 1.0}, "shares_at_the_fermi_level_percent": {"Zr 4d": 59, "Ru 4d": 18, "Ag 4d": 2, "the rest": 21}, "states_at_the_fermi_level_per_eV_per_atom_of_its_element": {"Zr 4d": 0.67, "Ru 4d": 0.31, "Ag 4d": 0.083}}, "ground_state": {"method": "r²SCAN", "program": "our DFT code", "energy_above_hull_meV_per_atom": 61, "magnetic_order": "none"}, "notes_on_the_results": {"notes": ["Within 1.5 eV of the Fermi level the density of states, per eV and atom and averaged over about 0.1 eV, is highest (1.46) at +1.35 eV. Within 1.5 eV of the Fermi level it is lowest (0.37) at −0.75 eV."]}, "run_times": {"this_property": ["Our DFT code, r²SCAN single point with density of states (6 atoms, 484 k-points, 2,800-point k-mesh for the density of states): 34 s on 4 vCPUs (AMD EPYC)."]}}